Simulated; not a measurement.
{"formula": "Ba4MgTa10O30", "space_group": "Imm2", "property": "band gap under pressure", "method": {"name": "r²SCAN, from cells of slightly less and more volume with the shape and atoms relaxed, at 0 K", "program": "dft", "known_error": "In our tests of r²SCAN on nine mostly stiff crystals without moments, the gap's dE/d ln V was on average 1.0 eV from the measured one and its dE/dP 7 meV per GPa, though a soft crystal's error per GPa can be many times that."}, "notes": ["The slopes leave out spin–orbit coupling, which can change them.", "The remaining notes are on the crystal's structure and ground state.", "In a wide-gap oxide of Ti, V, Nb, Ta, Mo or W, the gap in r²SCAN is typically 0 to 15% below the measured edge of absorption, by our tests."], "caution": "Some of these results are doubtful; see the notes after them.", "values": {"gap_slope_with_pressure_meV_per_GPa": 19.1, "gap_slope_with_log_volume_eV": -3.15, "least_direct_gap_slope_with_log_volume_eV": null, "hydrostatic_bulk_modulus_GPa": 165}, "structure": {"cell": {"a": 7.791, "b": 10.221, "c": 15.199}, "sites": [["Ba", "2a", 0, 0, 0], ["Ba", "2a", 0, 0, 0.4102], ["Ba", "2b", 0, 0.5, 0.4898], ["Ba", "2b", 0, 0.5, 0.8972], ["Mg", "2a", 0, 0, 0.6753], ["Ta", "4c", 0.2509, 0, 0.2012], ["Ta", "8e", 0.2489, 0.3128, 0.072], ["Ta", "8e", 0.2504, 0.3164, 0.3235], ["O", "2a", 0, 0, 0.1827], ["O", "2b", 0, 0.5, 0.721], ["O", "4c", 0.2349, 0, 0.8722], ["O", "4c", 0.2838, 0, 0.5365], ["O", "4d", 0, 0.1396, 0.5711], ["O", "4d", 0, 0.198, 0.8475], ["O", "4d", 0, 0.2948, 0.0791], ["O", "4d", 0, 0.3353, 0.33], ["O", "8e", 0.2124, 0.1343, 0.7039], ["O", "8e", 0.2203, 0.3695, 0.6082], ["O", "8e", 0.2325, 0.2468, 0.4543], ["O", "8e", 0.2296, 0.1302, 0.2969]], "relaxed_in": "r²SCAN", "starting_structure": "a calculated one from the Materials Project"}, "ground_state": {"method": "r²SCAN", "program": "dft", "energy_above_hull_meV_per_atom": 18, "band_gap_eV": 3.09, "band_gap_with_spin_orbit_eV": 3.07, "magnetic_order": "none"}, "notes_on_the_results": {"notes": ["With 2% less and more volume (steps of 0.02 in ln V), and the shape and atoms relaxed, the pressure changes by +3.41 and −3.17 GPa, which is a bulk modulus of 165 GPa. Each 1% of volume changes a by 0.34%, b by 0.35% and c by 0.31%.", "The r²SCAN gap changes by +67 meV when squeezed and by −59 meV when stretched, so dE/d ln V is −3.15 eV and dE/dP is 19.1 meV per GPa.", "The least direct gap is given no slope, since the cell folds the bands of a smaller one.", "Its elastic constants didn't settle whether the structure is mechanically stable, and these results are for it with its symmetry kept."]}, "run_times": {"this_property": ["r²SCAN relaxation in a fixed cell, 8 runs (45 atoms, 72 k-points): from 94 s (4 steps) to 2.5 min (5 steps) on 16 vCPUs (Intel Xeon), summing to 15 min.", "r²SCAN single point with band energies, 3 runs (45 atoms, 3×3×3 k-mesh, bands at 24 k-points): 39 to 44 s each on 16 vCPUs (Intel Xeon), summing to 2.0 min.", "Together these used 4.6 vCPU-hours."]}}